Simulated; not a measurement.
{"material": "amorphous Zr₆₆Mg₂₄Hf₁₀ oxide", "family": "amorphous high-κ oxides", "design": {"base": "Zr", "second": "Hf", "second_percent": 10, "third": "Mg", "third_percent": 24, "fourth": null, "fourth_percent": 0, "nitrogen": 0}, "nominal_atomic_percent": {"Hf": 3.62, "Mg": 8.7, "O": 63.77, "Zr": 23.91}, "method": "One cell of this glass, which learned potentials quenched from the melt and DFT then relaxed. One cell's values scatter about the glass's. Springs kept the hot anions from pairing. So fast a quench leaves more disorder than a real glass has, and the composition may really crystallise or unmix. VASP then calculated the cells in r²SCAN+rVV10 at one k-point, without spin. A cell counts as relaxed if no force is over 0.15 eV/Å. A learned potential proposes how the ions follow a strain or a field, and directions in which it slides are pinned. That can leave one cell's modulus a fifth too high. The moduli are Voigt's averages, an upper bound. Neighbours are counted within 1.32 times the cation's usual distance to its three nearest anions, and their means are over the cations. The mean bond length averages each kind of bond's median. The formation energy is from the elements' crystals and molecules, whose runs had their own cutoff and k-meshes, with no correction. The electrons' responses are plain r²SCAN's. The spectrum is of independent electrons on a finer mesh, with the empty bands raised by HSE06's shift. Tauc's line is fitted where α is 30,000 to 200,000 per cm, and no gap is given where it ends well below the cells' lowest transitions. The index is at 633 nm, from ε∞ in a finite field, with that spectrum's dispersion.", "check_against_measurements": {"summary": "Against measurements on dense films and bulk glasses of oxides and oxynitrides, this method's mean error, and its root-mean-square error in a change, were: density 1% low and 5% (45 cases); Young's modulus 18% low and 21% (29 cases); index 1% high and 3% (34 cases); dielectric constant κ 3% low and 37% (76 cases); Tauc gap 13% low and 23% (31 cases, and 1 with no value). Over amorphous materials of all sorts, they were 1% high and 2% for 50 bond lengths, and 1% high and 13% for 53 coordination numbers. No formation energy or thermal conductivity was compared.", "properties": {"density": {"bar": "met", "least_change_taken_as_resolved": "12%"}, "Young's modulus": {"bar": "missed, with an error in a change of 21% (23% among films), against a bar of 11% and 64% for predicting no change", "least_change_taken_as_resolved": "26%"}, "refractive index": {"bar": "missed, with an error in a change of 4.1% among films, against a bar of 3.5% and 19% for predicting no change", "least_change_taken_as_resolved": "7%"}, "dielectric constant κ": {"bar": "missed, with an error in a change of 37% (45% among films), against a bar of 15% and 90% for predicting no change", "least_change_taken_as_resolved": "57%"}, "Tauc gap": {"bar": "missed, with an error in a change of 23%, against a bar of 9% and 39% for predicting no change", "least_change_taken_as_resolved": "26%"}, "mean bond length": {"bar": "missed, with an error in a change of 2.7% among films, against a bar of 2% and 22% for predicting no change", "least_change_taken_as_resolved": "4%"}, "mean coordination number": {"bar": "missed, with an error in a change of 13% (15% among films), against a bar of 10% and 69% for predicting no change", "least_change_taken_as_resolved": "17%"}}}, "known_limit": "In the comparison with measurements, five of nine films with much La or Zr had a calculated κ of 1.6 to 1.8 times the measured one, though two of LaLuO₃ had a third too little. So a rise in κ that comes from adding either may not be real.", "atoms_in_the_cell": {"Hf": 4, "Mg": 9, "O": 65, "Zr": 24}, "density_g_per_cm3": 5.683, "youngs_modulus_gpa": 128.174, "mean_coordination": 6.135, "mean_bond_length_angstrom": 2.105, "formation_energy_ev_per_atom": -3.54, "static_dielectric_constant": 26.381, "refractive_index": 2.118, "tauc_gap_ev": 5.204, "bulk_modulus_gpa": 133.358, "shear_modulus_gpa": 47.833, "electronic_dielectric_constant": 4.34, "hse06_gap_between_levels_at_gamma_ev": 4.794, "failures": [], "structure_from_the_learned_potential": {"cubic_cell_side_angstrom": 10.671, "positions_angstrom": {"Hf": [[0.01, 0.101, 1.017], [9.34, 2.313, 6.84], [3.196, 9.832, 0.998], [7.804, 6.676, 9.238]], "Mg": [[2.73, 7.802, 3.576], [7.844, 9.296, 0.328], [10.423, 8.496, 6.605], [1.116, 2.693, 10.611], [6.912, 7.076, 5.993], [6.157, 4.074, 0.061], [8.884, 1.703, 9.761], [4.594, 7.574, 8.72], [3.272, 4.653, 9.515]], "O": [[1.239, 6.765, 0.823], [4.596, 5.286, 0.119], [2.272, 4.667, 5.682], [6.411, 0.162, 10.344], [9.145, 8.286, 3.341], [2.821, 0.577, 7.004], [9.9, 6.615, 9.069], [10.384, 2.284, 1.462], [3.688, 8.261, 10.463], [3.15, 9.428, 4.747], [0.419, 1.451, 7.31], [0.271, 9.635, 5.13], [9.227, 3.544, 5.048], [8.094, 8.751, 9.132], [7.58, 4.794, 2.528], [3.626, 6.846, 5.076], [5.435, 0.38, 7.704], [0.145, 4.005, 6.712], [0.171, 4.444, 0.075], [8.691, 0.366, 0.67], [10.322, 0.211, 3.055], [0.521, 9.16, 8.221], [2.907, 3.86, 3.227], [1.011, 1.948, 4.77], [8.321, 0.938, 8.01], [6.731, 8.11, 4.366], [4.116, 3.031, 6.567], [8.478, 8.984, 6.333], [9.268, 3.371, 8.643], [7.791, 5.238, 10.547], [5.262, 2.46, 0.858], [5.633, 6.148, 2.811], [4.852, 0.33, 2.025], [10.667, 4.239, 3.044], [3.101, 8.294, 7.555], [1.882, 3.404, 8.641], [7.193, 5.815, 7.573], [8.97, 1.092, 5.214], [5.62, 10.521, 5.172], [9.354, 6.278, 1.743], [6.738, 8.244, 1.647], [6.072, 7.305, 9.943], [5.504, 3.283, 8.976], [3.465, 1.379, 4.217], [1.482, 9.69, 10.506], [1.796, 6.138, 8.847], [3.218, 6.206, 2.391], [0.954, 6.529, 3.642], [8.508, 5.954, 4.773], [4.156, 8.566, 2.338], [9.977, 8.79, 0.578], [3.311, 0.606, 9.943], [6.816, 2.892, 6.156], [0.22, 1.145, 9.898], [2.115, 0.886, 1.884], [5.895, 5.26, 5.342], [7.376, 10.556, 3.044], [5.435, 3.109, 3.741], [2.623, 3.512, 0.766], [4.191, 5.652, 7.854], [1.619, 9.17, 2.454], [8.066, 2.46, 2.943], [0.489, 6.704, 6.368], [5.783, 8.447, 7.207], [7.767, 2.786, 0.321]], "Zr": [[0.015, 7.72, 2.224], [5.117, 1.829, 5.312], [1.972, 2.775, 6.517], [4.13, 9.666, 6.523], [7.662, 6.849, 2.895], [6.966, 1.307, 1.541], [5.703, 4.368, 7.278], [1.68, 0.037, 4.092], [3.683, 2.253, 2.227], [0.101, 4.745, 8.678], [5.099, 1.325, 9.48], [4.914, 7.009, 1.014], [8.875, 9.928, 4.49], [0.828, 7.771, 9.781], [1.681, 4.969, 1.904], [1.49, 0.177, 8.591], [5.681, 9.47, 3.35], [7.364, 4.015, 4.364], [7.289, 9.889, 7.759], [10.508, 5.307, 4.97], [2.535, 6.405, 6.739], [10.033, 2.224, 3.532], [4.237, 5.241, 3.973], [9.053, 4.186, 1.212]]}}, "structure_relaxed_by_dft": {"cubic_cell_side_angstrom": 10.674, "positions_angstrom": {"Hf": [[0.022, 0.117, 1.026], [9.338, 2.318, 6.843], [3.199, 9.832, 1.002], [7.806, 6.676, 9.247]], "Mg": [[2.73, 7.801, 3.572], [7.87, 9.302, 0.326], [10.418, 8.502, 6.622], [1.125, 2.694, 10.608], [6.899, 7.071, 5.988], [6.164, 4.072, 0.059], [8.887, 1.699, 9.759], [4.595, 7.568, 8.716], [3.259, 4.664, 9.518]], "O": [[1.235, 6.765, 0.828], [4.597, 5.285, 0.109], [2.255, 4.673, 5.691], [6.422, 0.17, 10.342], [9.146, 8.291, 3.352], [2.817, 0.579, 6.987], [9.9, 6.618, 9.077], [10.417, 2.267, 1.468], [3.675, 8.258, 10.458], [3.183, 9.433, 4.726], [0.415, 1.453, 7.318], [0.289, 9.631, 5.142], [9.233, 3.547, 5.052], [8.092, 8.749, 9.131], [7.582, 4.799, 2.534], [3.625, 6.848, 5.081], [5.429, 0.381, 7.701], [0.139, 4.0, 6.725], [0.172, 4.44, 0.076], [8.7, 0.372, 0.682], [10.334, 0.207, 3.064], [0.521, 9.162, 8.233], [2.898, 3.857, 3.237], [1.02, 1.949, 4.773], [8.312, 0.943, 8.006], [6.718, 8.118, 4.365], [4.113, 3.043, 6.567], [8.48, 9.002, 6.328], [9.267, 3.367, 8.649], [7.794, 5.24, 10.556], [5.269, 2.458, 0.853], [5.636, 6.152, 2.804], [4.846, 0.32, 2.011], [10.648, 4.25, 3.038], [3.098, 8.298, 7.557], [1.88, 3.397, 8.655], [7.187, 5.82, 7.581], [8.99, 1.098, 5.212], [5.632, 10.524, 5.181], [9.346, 6.292, 1.737], [6.746, 8.251, 1.64], [6.069, 7.306, 9.943], [5.535, 3.284, 8.976], [3.478, 1.377, 4.213], [1.485, 9.7, 10.516], [1.794, 6.132, 8.846], [3.214, 6.204, 2.394], [0.953, 6.528, 3.642], [8.499, 5.954, 4.774], [4.154, 8.559, 2.333], [9.986, 8.798, 0.583], [3.309, 0.61, 9.931], [6.823, 2.894, 6.156], [0.217, 1.146, 9.897], [2.125, 0.879, 1.876], [5.888, 5.258, 5.339], [7.375, 10.566, 3.048], [5.444, 3.095, 3.732], [2.632, 3.513, 0.767], [4.19, 5.655, 7.854], [1.623, 9.165, 2.453], [8.088, 2.469, 2.932], [0.477, 6.703, 6.377], [5.778, 8.446, 7.206], [7.783, 2.788, 0.327]], "Zr": [[0.009, 7.725, 2.23], [5.115, 1.825, 5.321], [1.967, 2.774, 6.533], [4.134, 9.67, 6.524], [7.656, 6.857, 2.895], [6.979, 1.303, 1.539], [5.705, 4.368, 7.281], [1.685, 0.032, 4.105], [3.689, 2.258, 2.225], [0.094, 4.748, 8.689], [5.101, 1.334, 9.481], [4.917, 7.013, 1.006], [8.874, 9.935, 4.486], [0.836, 7.778, 9.793], [1.677, 4.963, 1.908], [1.493, 0.176, 8.598], [5.668, 9.481, 3.35], [7.364, 4.006, 4.357], [7.285, 9.893, 7.762], [10.508, 5.312, 4.976], [2.53, 6.411, 6.745], [10.046, 2.227, 3.539], [4.232, 5.247, 3.973], [9.055, 4.189, 1.227]]}}, "run_times": ["melt and quench on the learned potential PET-MAD-S 1.6 (with VASP's single points, to correct its pressure), 6 runs (99 to 102 atoms): 5,035 to 9,952 s each on 4 vCPUs (AMD EPYC).", "r²SCAN+rVV10 relaxation in VASP, 6 runs (99 to 102 atoms): 313 to 1,169 s each on 16 vCPUs (AMD EPYC).", "r²SCAN response to a field in VASP, 4 runs (99 to 102 atoms): 1,232 to 2,165 s each on 16 vCPUs (AMD EPYC).", "r²SCAN+rVV10 force constants in VASP, 4 runs (99 to 102 atoms): 496 to 1,170 s each on 16 vCPUs (AMD EPYC, Intel Xeon).", "r²SCAN+rVV10 elastic constants in VASP, 6 runs (99 to 102 atoms): 787 to 1,152 s each on 16 vCPUs (AMD EPYC).", "HSE06 levels in VASP, 4 runs (99 to 102 atoms): 205 to 308 s each on 16 vCPUs (AMD EPYC).", "r²SCAN optical spectrum in VASP, 4 runs (99 to 102 atoms): 595 to 1,046 s each on 16 vCPUs (AMD EPYC)."]}